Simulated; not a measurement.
{"formula": "La3Fe2Si2N3", "space_group": "I4/mmm", "property": "magnetocrystalline anisotropy and orbital moments", "method": {"name": "r²SCAN with spin–orbit coupling, in the projected form, by second variation, summed by tetrahedra", "program": "dft", "known_error": "On 20 ferromagnetic metals in our tests, given their measured structures and orders, it had the measured easy direction for 16 and the anisotropy constant within a factor of two for 10, but another order can reverse its sign. r²SCAN has no unique form for spins that can tilt. On 60 random magnets with small cells, in the DFT code but with smearing, older PAW data and coarser k-meshes, the spin–orbit part in its multicollinear form, which we trust less, differed from the projected form's by a median of 21%, and had the other sign for 6. In the projected form, second variation came within 10% of self-consistent runs for 56 of the 58 of those that had both."}, "notes": ["The anisotropy field is 2K/M, the magnetic hardness is √(K/μ₀M²), and the bound on the energy product is for a coercivity as large as that field.", "The anisotropy is for 0 K, and includes the dipolar energy. We haven't tested the orbital moments against measurements.", "The remaining notes are on the crystal's structure and ground state.", "r²SCAN can give a metal moments that are too large, or that the real one lacks, and can choose the wrong order."], "caution": "The crystal's structure or ground state is in some doubt; see the notes after the results.", "values": {"anisotropy_constant_MJ_per_m3": 0.62, "anisotropy_energy_meV_per_magnetic_atom": 0.31, "easy_axis": "c", "direction_is_clear_of_the_k_point_error": true, "anisotropy_field_T": 5.6, "magnetic_hardness_parameter": 3.16, "bound_on_the_energy_product_kJ_per_m3": 16, "spin_magnetisation_T": 0.28, "orbital_moments_μB": {"spins along c": {"Fe": 0.061, "Si": -0.002}, "spins along a": {"Fe": 0.047, "Si": -0.001}}}, "structure": {"cell": {"a": 3.786, "c": 22.622}, "sites": [["La", "2a", 0, 0, 0], ["La", "4e", 0, 0, 0.383], ["Fe", "4d", 0, 0.5, 0.25], ["Si", "4e", 0, 0, 0.1885], ["N", "2b", 0, 0, 0.5], ["N", "4e", 0, 0, 0.1104]], "relaxed_in": "r²SCAN", "starting_structure": "a calculated one from the Open Quantum Materials Database"}, "ground_state": {"method": "r²SCAN", "program": "dft", "energy_above_hull_meV_per_atom": 0, "magnetic_order": "ferromagnetic", "kind_of_order_is_decided_in_this_method": false}, "notes_on_the_results": {"notes": ["Spin–orbit coupling is added to the collinear state by second variation. In r²SCAN the spin moments within atomic spheres are Fe 2.18, Si −0.04 μB.", "The easy axis is c. Spins at right angles to it, along a, cost 0.314 meV per magnetic atom more, so K = 0.62 MJ/m³, to within about 0.02 from the k-points and how they are summed.", "In meV per magnetic atom, the energy along a less that along c is made of +0.366 from spin–orbit coupling in second variation with smearing, +0.014 from removing the smearing and −0.066 from the dipolar fields between the atoms (without a sample's shape). Half the change in each element's spin–orbit energy is La −0.009, Fe +0.374, Si −0.002, N −0.001. That splits what two elements cause together equally between them, and would add up to the first part if second order were exact.", "Orbital moments are means over a site's atoms, projected on orthogonalised (Löwdin) atomic orbitals, in second variation, and positive where parallel to the atom's spin.", "The dipolar part is summed over the spin density of the run without spin–orbit coupling. It leaves out each atom's field on itself, taking an atom to be all the points that lie nearest to it. With touching spheres as the atoms, it would be −0.065 meV per magnetic atom, in place of −0.066.", "In its projected form, r²SCAN sees the spin density only along the direction that is being tested, so a tilt of the spins away from that direction has no exchange field.", "The finest k-mesh has 2,304 points. The directions' energies are summed on it by tetrahedra, which have no smearing but converge more slowly with the k-mesh. The density, the spin and orbital moments and the elements' shares have a Gaussian smearing of 0.1 eV. The PAW data and the cutoff, of 561 eV, are the defaults of the DFT code.", "The remaining notes are on the crystal's structure and ground state.", "The magnetic order is undecided, since the lowest states are too close to rank with confidence."]}, "run_times": {"this_property": ["r²SCAN single point (10 atoms, 288 k-points, spin-polarised): 37 s on 4 vCPUs (Intel Xeon).", "NumPy and SciPy, dipolar sum over the spin density: 9 s on 4 vCPUs (Intel Xeon).", "r²SCAN single point with force-theorem magnetic anisotropy, continued from the converged state (10 atoms, 288 k-points, 2,304-point k-mesh for the non-self-consistent bands, spin-polarised): 3.7 min on 4 vCPUs (Intel Xeon).", "Together these used 18 vCPU-minutes."]}}